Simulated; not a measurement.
{"formula": "La8Co3Ir2", "space_group": "C2/m", "property": "electric field gradients and quadrupole couplings", "method": {"name": "r²SCAN", "program": "dft", "known_error": "These runs use's own PAW data, which differ from the ground state's."}, "notes": ["The gradients are for atoms at rest. Vzz is the tensor's principal value of largest size. A coupling is the size of eQVzz/h, for the isotope's tabulated quadrupole moment Q (Stone, IAEA, INDC(NDS)-0833, 2021). A site's number counts its element's sites in the structure's order.", "Spin–orbit coupling is left out, which can move the gradients at and beside Ir. In our tests it moved some heavy elements' by next to nothing, and Bi's in Bi₂Se₃ by over half.", "The remaining notes are on the crystal's structure and ground state.", "r²SCAN puts the magnetic metals Cr, Fe and Co too low in energy beside many of their compounds, so one that has been made can seem unstable, most of all where that element is among its competing phases."], "caution": "Some of these results are doubtful; see the notes after them.", "values": {"sites": {"La1": {"Vzz_1e21_V_per_m2": 7.72, "asymmetry": 0.53, "isotope": "139La", "quadrupole_coupling_size_MHz": 38.5, "highest_NQR_line_MHz": 8.0}, "La2": {"Vzz_1e21_V_per_m2": 3.16, "asymmetry": 0.6, "isotope": "139La", "quadrupole_coupling_size_MHz": 15.8, "highest_NQR_line_MHz": 3.25}, "La3": {"Vzz_1e21_V_per_m2": 5.14, "asymmetry": 0.94, "isotope": "139La", "quadrupole_coupling_size_MHz": 25.6, "highest_NQR_line_MHz": 4.97}, "Co1": {"Vzz_1e21_V_per_m2": 4.41, "asymmetry": 0.01, "isotope": "59Co", "quadrupole_coupling_size_MHz": 44.8, "highest_NQR_line_MHz": 9.59}, "Co2": {"Vzz_1e21_V_per_m2": 2.38, "asymmetry": 0.3, "isotope": "59Co", "quadrupole_coupling_size_MHz": 24.1, "highest_NQR_line_MHz": 5.12}, "Ir": {"Vzz_1e21_V_per_m2": 9.21, "asymmetry": 0.79, "Vzz_axis": "along b", "isotope": "191Ir", "quadrupole_coupling_size_MHz": 182, "highest_NQR_line_MHz": 99.9}}}, "structure": {"cell": {"a": 13.07, "b": 8.446, "c": 6.908, "beta": 90.9}, "sites": [["La", "4i", 0.1073, 0, 0.6776], ["La", "4i", 0.3912, 0, 0.3417], ["La", "8j", 0.1307, 0.2446, 0.167], ["Co", "2a", 0, 0, 0], ["Co", "4h", 0, 0.2665, 0.5], ["Ir", "4i", 0.2546, 0, 0.0067]], "relaxed_in": "r²SCAN", "starting_structure": "a calculated one from the Alexandria database"}, "ground_state": {"method": "r²SCAN", "program": "dft", "energy_above_hull_meV_per_atom": 131, "magnetic_order": "none"}, "notes_on_the_results": {"notes": ["By Löwdin's projections in the DFT code, Ir's d orbitals hold 8.11 electrons, and dxy + dx²−y² − (dxz + dyz)/2 − dz² is −0.04, with z along the axis of Vzz. These counts move charge from anions to cations, so they compare only between sites with like neighbours, and to about 0.03 electron. A positive imbalance makes Vzz more positive, but uneven p orbitals, which aren't counted, often outweigh it.", "The gradient at Ir is less sure than the known error says.", "At La1, La2, La3, Co1 and Co2, a coarser mesh of k-points may change the gradient by up to a quarter, or by 0.04 × 10²¹ V/m² where it is small.", "Where the asymmetry is near 1, Vzz's sign and axis say little."]}, "run_times": {"this_property": ["r²SCAN single point with electric field gradients (13 atoms, 512 k-points): 71 s on 16 vCPUs (Intel Xeon).", "r²SCAN single point with electric field gradients on a coarser k-mesh as a check (13 atoms, 240 k-points): 2.6 min on 4 vCPUs (Intel Xeon).", "r²SCAN single point (13 atoms, 240 k-points): 37 s on 16 vCPUs (AMD EPYC).", "Together these used 39 vCPU-minutes."]}}